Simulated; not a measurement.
{"formula": "La2Zn3Al5", "space_group": "Ibam", "property": "relaxed structure and formation energy", "method": {"name": "r²SCAN", "program": "dft", "known_error": "On alloys and other crystals with few anions or none in our tests, it missed measured formation enthalpies by 0.05 eV per atom and volumes by 1.5% on average. Its competing phases and elements may have used any of our builds. Put on one zero, their energies agreed within 0.13 meV per atom in nine of ten, but about one magnetic run in fifty ended in another state."}, "notes": ["A learned potential took the relaxation's first steps, and DFT finished it. No distortion of lower symmetry was looked for, except any that an order of spins or orbitals brings, so the crystal may be unstable against one.", "The hull is built from a list of measured and predicted phases of these elements, in the same method. Most of those were relaxed by a learned potential and then loosely by DFT, which in a few left the potential's cell as it was.", "The states at the Fermi level are averaged over about 0.1 eV.", "A label such as Zn1 counts that element's sites, in the structure's order.", "The formation energy is relative to double hcp La, hcp Zn and fcc Al.", "Our list of phases has no other structure of this formula, so none was compared."], "structure": {"cell": {"a": 10.882, "b": 12.162, "c": 6.073}, "sites": [["La", "8j", 0.2472, 0.1263, 0], ["Zn", "4a", 0, 0, 0.25], ["Zn", "8j", 0.137, 0.3782, 0], ["Al", "4b", 0.5, 0, 0.25], ["Al", "8g", 0, 0.2571, 0.25], ["Al", "8j", 0.1336, 0.8773, 0]], "relaxed_in": "r²SCAN", "before_relaxation": {"source": "a calculated one from the Alexandria database", "space_group": "Ibam", "cell": {"a": 10.943, "b": 12.199, "c": 6.083}, "sites": [["La", "8j", 0.2476, 0.1263, 0], ["Zn", "4a", 0, 0, 0.25], ["Zn", "8j", 0.1373, 0.378, 0], ["Al", "4b", 0.5, 0, 0.25], ["Al", "8g", 0, 0.2563, 0.25], ["Al", "8j", 0.1342, 0.8773, 0]]}}, "values": {"formation_energy_eV_per_atom": -0.488, "energy_above_hull_meV_per_atom": 1, "cohesive_energy_eV_per_atom": 3.51, "band_gap_eV": 0.0, "states_at_fermi_level_per_eV_per_atom": 0.25, "unenhanced_sommerfeld_coefficient_mJ_per_K2_per_mol_of_atoms": 0.59, "density_g_per_cm3": 5.03, "volume_Å3_per_atom": 20.09, "magnetic_order": "none", "dimensions_of_bonding": 3, "is_polar": false, "nearest_neighbours_Å": {"Zn–Al": 2.5, "La–Zn": 3.27}, "neighbours": {"La": "6 Zn (1 at 3.27, 3 at 3.29 and 2 at 3.45 Å) and 10 Al at 3.27 to 3.50 Å", "Zn1": "6 Al (4 at 2.58 and 2 at 3.13 Å), 2 Zn at 3.04 Å and 4 La at 3.45 Å [distorted cuboctahedron]", "Zn2": "5 Al (1 at 2.50 and 4 at 2.59 Å) and 4 La (1 at 3.27 and 3 at 3.29 Å)", "Al1": "4 Zn at 2.59 Å, 4 Al (2 at 2.95 and 2 at 3.04 Å) and 4 La at 3.50 Å [distorted cuboctahedron]", "Al2": "3 Zn (2 at 2.59 and 1 at 3.13 Å), 5 Al (2 at 2.66, 1 at 2.95 and 2 at 3.04 Å) and 4 La (2 at 3.45 and 2 at 3.47 Å) [distorted cuboctahedron]", "Al3": "3 Zn (1 at 2.50 and 2 at 2.58 Å), 2 Al at 2.66 Å and 4 La (1 at 3.27, 2 at 3.28 and 1 at 3.32 Å)"}, "lowest_mixture_of_other_formulas": [{"formula": "LaZnAl3", "space_group": "I4mm", "share_of_atoms": 0.5, "formation_energy_eV_per_atom": -0.472, "structure_is_from": "Alexandria"}, {"formula": "LaZn2Al2", "space_group": "I4/mmm", "share_of_atoms": 0.5, "formation_energy_eV_per_atom": -0.507, "structure_is_from": "the Materials Project"}], "energy_above_that_mixture_meV_per_atom": 1}, "notes_on_the_results": {"notes": ["The relaxed crystal is itself among the listed phases, one from Alexandria.", "No lower state came from starting with parallel spins.", "Its electrons could fill whole bands, but these overlap the next by at least 0.96 eV."]}, "run_times": {"relaxation_and_ground_state": ["The learned potential PET-MAD, first guess at the structure, which DFT may not use (20 atoms): 13 s on 4 vCPUs (Intel Xeon).", "r²SCAN single point, 2 runs (20 atoms): 19 s (96 k-points, light settings) and 20 s (24 k-points, spin-polarised) on 4 vCPUs (AMD EPYC).", "r²SCAN single point, 3 runs (20 atoms): from 11 s to 14 s (both of those: 96 k-points, spin-polarised, light settings) on 16 vCPUs (AMD EPYC), summing to 37 s.", "r²SCAN relaxation (20 atoms, 96 k-points, 7 steps): 17 s on 16 vCPUs (AMD EPYC).", "r²SCAN single point with band energies (20 atoms, 144 k-points, bands at 117 k-points): 27 s on 16 vCPUs (AMD EPYC).", "Together these used 25 vCPU-minutes."]}}